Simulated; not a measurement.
{"formula": "Nb2WS6", "space_group": "C2/m", "property": "band gap", "method": {"name": "HSE06, without phonons or spin–orbit coupling, but for the values that name the coupling", "program": "dft", "known_error": "In our tests HSE06 closed several narrow gaps, of up to 0.3 eV, and an optical one of 0.75 eV. A zero can also be false where the real crystal has a lower symmetry."}, "notes": ["The calculation keeps the crystal's symmetry, so it could miss a gap that needs orbitals or charges to order, or atoms to pair."], "structure": {"cell": {"a": 15.616, "b": 3.354, "c": 7.097, "beta": 109.64}, "sites": [["W", "2a", 0, 0, 0], ["Nb", "4i", 0.35, 0, 0.7007], ["S", "4i", 0.1667, 0, 0.0685], ["S", "4i", 0.172, 0, 0.5699], ["S", "4i", 0.5088, 0, 0.7547]], "relaxed_in": "r²SCAN+rVV10", "starting_structure": "a guess, made by putting other elements into a known structure and scaling its cell"}, "values": {"band_gap_eV": 0.0, "band_gap_with_spin_orbit_eV": 0.0}, "ground_state": {"method": "r²SCAN+rVV10", "program": "dft", "energy_above_hull_meV_per_atom": 113, "band_gap_eV": 0.0, "band_gap_with_spin_orbit_eV": 0.0, "magnetic_order": "none"}, "notes_on_the_results": {"notes": ["When HSE06 is made self-consistent with spin–orbit coupling, there is still no gap."]}, "run_times": {"this_property": ["HSE06 single point with band energies (9 atoms, 96 k-points, bands at 9 k-points): 25 s on 16 vCPUs (AMD EPYC).", "HSE06 single point (9 atoms, 96 k-points): 17 s on 16 vCPUs (AMD EPYC).", "r²SCAN+SOC single point with band energies (9 atoms, 160 k-points, with a search for the band edges over many further k-points): 13 s on 16 vCPUs (AMD EPYC).", "HSE06+SOC single point with band energies (9 atoms, 96 k-points, bands at 2 k-points): 3.1 min on 16 vCPUs (AMD EPYC).", "r²SCAN single point (9 atoms, 60 k-points): 6 s on 4 vCPUs (AMD EPYC).", "r²SCAN single point (9 atoms, 525 k-points): 9 s on 16 vCPUs (AMD EPYC).", "r²SCAN single point with band energies (9 atoms, 288 k-points, bands at 348 k-points): 11 s on 16 vCPUs (AMD EPYC).", "Together these used 70 vCPU-minutes."]}}